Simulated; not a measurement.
{"formula": "AgAlTeS", "space_group": "Cc", "property": "spin–orbit splittings at the band edges", "method": {"name": "r²SCAN with spin–orbit coupling", "program": "dft", "known_error": "In our tests on 11 semiconductors with no atom heavier than tellurium, r²SCAN's split-off energies were typically 5% under the measured ones (in Carrier and Wei, arXiv:cond-mat/0403409), while its gaps are usually too narrow, and its spin splittings have had only one test against measurement (Sakano et al., arXiv:1205.3005)."}, "notes": ["The bands, and so the gap, were made self-consistent with spin–orbit coupling, with no atom moved.", "Coordinates of k are in the reciprocal axes of the conventional cell.", "The remaining notes are on the crystal's structure and ground state.", "r²SCAN+rVV10 puts Cu's and Ag's filled d levels too high, so such a compound's gap is typically 0.6 to 1.1 eV too narrow, and can close."], "caution": "Some of these results are doubtful; see the notes after them.", "structure": {"cell": {"a": 8.503, "b": 8.535, "c": 6.848, "beta": 125.71}, "sites": [["Ag", "4a", 0, 0.1505, 0], ["Al", "4a", 0.0387, 0.3913, 0.498], ["Te", "4a", 0.1625, 0.1333, 0.746], ["S", "4a", 0.1348, 0.3997, 0.2505]], "relaxed_in": "r²SCAN+rVV10", "starting_structure": "a calculated one from the Open Quantum Materials Database"}, "values": {"r²SCAN_gap_without_the_coupling_eV": 1.98, "r²SCAN_gap_with_the_coupling_eV": 1.93, "valence_top_at": "near k = (0, 0.04, 0)", "conduction_bottom_at": "Γ", "valence_spin_splitting_meV": 18, "valence_spin_splitting_coefficient_α_eV_Å": 0.3, "conduction_spin_splitting_meV": 0, "conduction_spin_splitting_coefficient_α_eV_Å": 0.14}, "ground_state": {"method": "r²SCAN+rVV10", "program": "dft", "energy_above_hull_meV_per_atom": 61, "magnetic_order": "none"}, "notes_on_the_results": {"notes": ["Without the coupling, the valence edge at Γ has three levels within 481 meV. With it, the second pair of levels there lies 375 meV lower than the first, and the third 644 meV lower. The closest fit to one threefold level has a split-off energy of 331 meV. That doesn't count as a value, since levels so far apart may be unrelated, and fit by chance.", "Without the coupling, the conduction edge isn't a threefold level that lies clear of the other bands, so it gets no split-off energy.", "Spins at the valence edge: the band's two branches lie 18 meV apart. The edge lies 0.031 Å⁻¹ from Γ, where time reversal makes them meet, and 3.7 meV higher than the band there. Near Γ they part by 2αk, with a linear coefficient α of 0.30 eV Å roughly across [0 0 1] and next to nothing along it. The spins turn the opposite way to k as k goes round the point, in Dresselhaus's pattern. Their component along any one axis makes up at most 53% of their squared length, with each direction of k weighted by its splitting squared. By the same measure, Rashba's pattern makes up 11%.", "Spins at the conduction edge: the band's two branches lie within 1 meV of each other. Near Γ they part by 2αk, with a linear coefficient α of 0.14 eV Å roughly along [2 0 3], 0.11 along [0 1 0], and next to nothing at right angles to both. The spins circle round the point at right angles to k, in Rashba's pattern. Their component along any one axis makes up at most 64% of their squared length, with each direction of k weighted by its splitting squared. By the same measure, Rashba's pattern makes up 94%."]}, "run_times": {"this_property": ["r²SCAN single point, 2 runs (8 atoms): 5 s (48 k-points) and 12 s (200 k-points) on 4 vCPUs (AMD EPYC).", "r²SCAN single point with band energies, 2 runs (8 atoms, 48 k-points): 5 s (bands at 5 k-points) and 13 s (bands at 116 k-points) on 4 vCPUs (AMD EPYC).", "r²SCAN+SOC single point with band energies (8 atoms, 48 k-points, with a search for the band edges over many further k-points): 28 s on 16 vCPUs (AMD EPYC).", "Together these used 9.8 vCPU-minutes."]}}